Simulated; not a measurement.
{"formula": "YCu3O4", "space_group": "Pm-3n", "property": "Bader charges", "method": {"name": "r²SCAN+U (U = 3 eV on Cu), with Bader's analysis of the density", "program": "our DFT code", "known_error": "In our tests on over 100 crystals, our DFT code's and VASP's mean charges of an element differed by 0.01 e in the median, and by about 0.3 e at most, in perchlorates, where our DFT code's match a calculation with all the electrons."}, "notes": ["A Bader charge is not an oxidation state: in a salt it's usually smaller, and in an alloy it also counts how the atoms share the space.", "Our own script averages the atoms' charges, and gives any maximum of the density on a bond between two like atoms of a non-metal or metalloid to those atoms.", "Electrons between the atoms, as in an electride, count as an atom's unless the density has a maximum there.", "The remaining notes are on the crystal's structure and ground state.", "r²SCAN+U can choose the wrong magnetic order, or give one to a crystal that really has none."], "caution": "The crystal's structure or ground state is in some doubt; see the notes after the results.", "values": {"mean_charges_e": {"Y": 2.25, "Cu": 0.89, "O": -1.23}, "mean_basin_volumes_Å3": {"Y": 11.9, "Cu": 10.7, "O": 11.1}}, "structure": {"cell": {"a": 5.611}, "sites": [["Y", "2a", 0, 0, 0], ["Cu", "6c", 0.25, 0, 0.5], ["O", "8e", 0.25, 0.25, 0.25]], "relaxed_in": "r²SCAN+U (U = 3 eV on Cu)", "starting_structure": "a calculated one from the Alexandria database"}, "ground_state": {"method": "r²SCAN+U", "program": "our DFT code", "energy_above_hull_meV_per_atom": 89, "magnetic_order": "ferromagnetic", "kind_of_order_is_decided_in_this_method": false}, "notes_on_the_results": {"notes": ["The remaining notes are on the crystal's structure and ground state.", "The magnetic order is undecided, since the lowest states are too close to rank with confidence.", "The crystal comes out as a metal with its U, which suits insulators: a U favours moments, and an order of charges or orbitals that would open a gap can be missed."]}, "run_times": {"this_property": ["Our DFT code, r²SCAN+U single point with Bader charges (16 atoms, 500 k-points, spin-polarised): 58 s on 4 vCPUs (AMD EPYC)."]}}